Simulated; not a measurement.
{"formula": "Cs2NaAl3F12", "space_group": "R-3m", "property": "Seebeck coefficient against doping and temperature", "of": {"carriers": "electrons"}, "method": {"name": "Boltzmann equation at a constant relaxation time, on r²SCAN's bands with spin–orbit coupling", "program": "The DFT code and BoltzTraP2 26.3.1", "known_error": "In our only tests with gaps over 1 eV in r²SCAN, on three oxides and TiCoSb, whose gaps reach 2.2 eV, it fell short of all 14 measured coefficients, typically by a third."}, "notes": ["BoltzTraP2 interpolated the bands from 42 k-points that symmetry leaves distinct, and misses further points near the edges by about 2 meV.", "Each mass is that of one parabolic band with as many electrons and the same conductivity or Seebeck coefficient.", "The values without an axis are for grains of all orientations side by side.", "While one sign of carrier conducts, the coefficient depends on how the relaxation time changes with energy, and not on its length. The second set of values has scattering in proportion to the density of states, which in doped crystals missed measurements by more, nearly always falling short, and sometimes had the wrong sign.", "The highest power factor is sought among the dopings of 10¹⁷ to 10²¹ per cm³ that give the coefficient the carriers' own sign, and leave the Fermi level within 0.5 eV of the gap.", "Doping only moves the Fermi level in the static crystal's bands, which is crude at 10²¹ per cm³. Phonon drag and polarons are left out, and whether the crystal can be so doped or so heated isn't calculated.", "The remaining notes are on the crystal's structure and ground state.", "The gap of a halide in r²SCAN is typically 25 to 35% too narrow, by our tests."], "caution": "Some of these results are doubtful; see the notes after them.", "structure": {"cell": {"a": 7.026, "c": 18.229}, "sites": [["Cs", "6c", 0, 0, 0.3785], ["Na", "3a", 0, 0, 0], ["Al", "9d", 0.5, 0, 0.5], ["F", "18h", 0.1251, 0.8749, 0.173], ["F", "18h", 0.1545, 0.8455, 0.9295]], "relaxed_in": "r²SCAN", "starting_structure": "a measured one from the Crystallography Open Database"}, "values": {"net_doping_per_cm3": [1e+18, 1e+19, 1e+20, 1e+21], "seebeck_coefficient_microvolt_per_K": {"300 K": [-403, -212, -68, null], "600 K": [-493, -297, -123, null], "900 K": [-546, -349, -165, null]}, "seebeck_coefficient_with_scattering_by_density_of_states_microvolt_per_K": {"300 K": [-354, -170, -45, null], "600 K": [-445, -251, -88, null], "900 K": [-497, -301, -123, null]}, "seebeck_coefficient_by_axis_microvolt_per_K": {"a": {"300 K": [-403, -212, -68, null], "600 K": [-493, -297, -123, null], "900 K": [-546, -349, -165, null]}, "c": {"300 K": [-403, -212, -68, null], "600 K": [-493, -297, -123, null], "900 K": [-546, -349, -165, null]}}, "conductivity_over_relaxation_time_1e18_per_ohm_m_s": {"300 K": [0.056, 0.56, 5.4, null], "600 K": [0.055, 0.55, 5.4, null], "900 K": [0.054, 0.54, 5.3, null]}, "conductivity_over_relaxation_time_by_axis_1e18_per_ohm_m_s": {"a": {"300 K": [0.057, 0.57, 5.5, null], "600 K": [0.056, 0.55, 5.4, null], "900 K": [0.054, 0.54, 5.3, null]}, "c": {"300 K": [0.055, 0.55, 5.3, null], "600 K": [0.054, 0.54, 5.3, null], "900 K": [0.053, 0.53, 5.2, null]}}, "fermi_level_above_the_conduction_band_bottom_eV": {"300 K": [-0.06, 0.01, 0.15, null], "600 K": [-0.17, -0.04, 0.14, null], "900 K": [-0.3, -0.11, 0.11, null]}, "conductivity_mass_in_electron_masses": {"300 K": [0.5, 0.5, 0.52, null], "600 K": [0.51, 0.51, 0.53, null], "900 K": [0.52, 0.52, 0.54, null]}, "seebeck_mass_in_electron_masses": {"300 K": [0.49, 0.49, 0.5, null], "600 K": [0.5, 0.5, 0.5, null], "900 K": [0.5, 0.5, 0.5, null]}, "highest_power_factor_over_relaxation_time_1e10_W_per_m_K2_s": {"300 K": 2.9, "600 K": 8.2, "900 K": 15}, "doping_at_that_power_factor_per_cm3": {"300 K": 3e+19, "600 K": 8e+19, "900 K": 2e+20}, "seebeck_coefficient_at_that_power_factor_microvolt_per_K": {"300 K": -129, "600 K": -136, "900 K": -136}, "gap_of_these_bands_eV": 8.15}, "ground_state": {"method": "r²SCAN", "program": "dft", "energy_above_hull_meV_per_atom": 0, "magnetic_order": "none"}, "notes_on_the_results": {"notes": ["The bands have a gap of 8.15 eV, against a gap of 8.15 eV without spin–orbit coupling.", "Within 0.3 eV of their bottom, the conduction bands have minima at Γ (one valley).", "A null Seebeck coefficient at one doping is where the Fermi level would lie over 0.5 eV beyond the gap, which wasn't calculated."]}, "run_times": {"this_property": ["r²SCAN+SOC single point with band energies, 3 runs (18 atoms, 50 k-points): from 8 s (bands at 3 k-points) to 24 s (bands at 51 k-points) on 16 vCPUs (AMD EPYC), summing to 48 s.", "BoltzTraP2, band interpolation and Boltzmann transport (18 atoms, 16 bands, 42 irreducible k-points): 6 s on 4 vCPUs (AMD EPYC).", "BoltzTraP2, band interpolation and search for valleys (18 atoms, 16 bands, 42 irreducible k-points): 3 s on 4 vCPUs (AMD EPYC).", "Together these used 13 vCPU-minutes."]}}